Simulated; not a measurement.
{"formula": "GaAl2N3", "space_group": "Cm", "property": "point defect", "of": {"defect": "Mg on Al's site", "site": ["Al", "2a", 0.3866, 0, 0.2773]}, "method": {"name": "HSE06 supercell at one k-point, with the atoms held where r²SCAN left them after a search in PBEsol, and corrected for its size", "program": "VASP 6.6.1, with our DFT code for the band gap and the permittivities, and pydefect 0.10.1 for the correction", "known_error": "Only two deep acceptors' levels were checked, which were 0.06 and 0.13 eV deeper than measured; it binds localised holes less deeply than our study in r²SCAN, by up to 2 eV in the widest gaps."}, "notes": ["Only the nearest neighbours are listed, so longer bonds may be left out.", "The remaining notes are on the crystal's structure and ground state.", "The gap in r²SCAN is typically 20 to 30% too narrow, by our tests."], "caution": "Some of these results are doubtful; see the notes after them.", "values": {"host_band_gap_eV": 4.68, "stable_charges": [0, -1], "further_charges_may_be_stable": true, "transition_levels": [{"charges": "0/-1", "above_valence_band_eV": null, "below_conduction_band_eV": null}]}, "structure": {"cell": {"a": 11.475, "b": 3.131, "c": 7.414, "beta": 104.81}, "sites": [["Ga", "2a", 0, 0, 0], ["Ga", "2a", 0.3325, 0, 0.6641], ["Al", "2a", 0.0556, 0, 0.6086], ["Al", "2a", 0.3866, 0, 0.2773], ["Al", "2a", 0.6655, 0, 0.3325], ["Al", "2a", 0.7208, 0, 0.945], ["N", "2a", 0.1281, 0, 0.8691], ["N", "2a", 0.1785, 0, 0.4785], ["N", "2a", 0.4621, 0, 0.5367], ["N", "2a", 0.5144, 0, 0.1574], ["N", "2a", 0.7913, 0, 0.2067], ["N", "2a", 0.8451, 0, 0.8202]], "relaxed_in": "r²SCAN", "starting_structure": "a calculated one from the Materials Project"}, "ground_state": {"method": "r²SCAN", "program": "our DFT code", "energy_above_hull_meV_per_atom": 6, "magnetic_order": "none"}, "notes_on_the_results": {"notes": ["Charges from +1 to −1 were calculated, in a supercell of 96 atoms whose images lie 9.7 Å apart. There, at one mean-value k-point, away from Γ, VASP relaxed nine defect structures with PBEsol, and then, with r²SCAN, the best at each charge that the defect held. A relaxation stops, often at its first step in the second functional, once it is predicted to gain under 4 meV more in the first or 8 meV in the second, and that gain is counted. One that runs out of steps may have up to 50 meV left. The size correction (after Kumagai and Oba) uses a static permittivity of 8.3 to 9.5 by axis. Of three sites it is on the one that is lowest at a charge of −1, by 0.09 and 0.19 eV in PBEsol. Its other charges were started only there, and on another site its levels may differ. Of the four sites that Al has, only three were calculated.", "VASP then ran HSE06 on two of the defect's structures and on the perfect cell, with the atoms held. Those are the states that were stable in r²SCAN or might become so, and the hybrid hasn't tested any other charge. The valence-band top is the perfect cell's highest level, moved by r²SCAN's step from its k-point to the true top, and the gap of 4.7 eV is HSE06's by our DFT code.", "As the Fermi level rises through the gap, the defect's charge goes from 0 to −1. (0/−1) isn't settled: at a charge of 0, the study in r²SCAN, with self-interaction taken out, traps its hole, and the hybrid binds it less than that study does, and by under 0.6 eV if at all, on a structure from that study. It isn't known whether the defect can turn positive.", "Counting from the valence-band top, the study from r²SCAN's energies, in the same gap, has (0/−1) at 0.85 eV. That study's energy at a charge of 0 isn't plain r²SCAN's, whose self-interaction tends to spread a carrier. The trapped hole's energy is taken from its orbital, as calculated in the same structure without that carrier.", "At a charge of −1, it has 4 N at 2.04 Å, where Al had 4 N at 1.90 Å.", "With self-interaction taken out, the study in r²SCAN traps a hole 0.85 eV from the valence-band top, at a charge of 0. Methods can differ by half an eV or more on such a carrier, even on one structure.", "These further numbers aren't settled. A state at a charge of 0 isn't counted, since a carrier is bound less than in r²SCAN with its self-interaction taken out. If it is counted, then by HSE06's own states, at 0 and −1, (0/−1) lies 0.55 eV above the valence-band top.", "No starting structure put a second hole into the first one's distortion, so a state with two may lie lower than any here, which would deepen its level or add one.", "HSE06 often makes so wide a gap too narrow, by a few tenths of an eV or, in the widest, by over 2 eV, so levels may lie further from one edge or both than is given, and one just inside the true gap may be missed."]}, "run_times": {"this_property": ["Our DFT code, r²SCAN single point (12 atoms, 81 k-points): 15 s on 4 vCPUs (AMD EPYC 7R13).", "Our DFT code, HSE06 single point (12 atoms, 48 k-points): 28 s on 16 vCPUs (AMD EPYC).", "Our DFT code, r²SCAN single point with band energies (12 atoms, 162 k-points, bands at 4 k-points): 13 s on 4 vCPUs (AMD EPYC).", "Our DFT code, r²SCAN DFPT Γ-point phonons, permittivity and Born charges with their ground state (12 atoms, 81 k-points, further k-points of its own for the field's response): 54 s on 4 vCPUs (Intel Xeon 6975P-C).", "pydefect, finite-size charge corrections, 15 runs: 2 to 5 s each on 4 vCPUs (AMD EPYC), summing to 46 s.", "Its runs, timed or not, include those on the perfect crystal, and the semilocal search for the defect's structures."]}}